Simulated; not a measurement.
{"formula": "UWO5", "space_group": "P222_1", "property": "relaxed structure and formation energy", "method": {"name": "r²SCAN+U (U = 1 eV on uranium and 3 eV on W)", "program": "dft", "known_error": "On oxides and halides of Ce and uranium in our tests, it missed measured formation enthalpies by 0.04 eV per atom on average."}, "notes": ["A learned potential took the relaxation's first steps, and DFT finished it. No distortion of lower symmetry was looked for, except any that an order of spins or orbitals brings, so the crystal may be unstable against one.", "The values with spin–orbit coupling rest on a further run, with no atom moved and the spins started along c. All the others leave it out.", "The hull is built from a list of measured and predicted phases of these elements, in the same method. Most of those were relaxed by a learned potential and then loosely by DFT, which in a few left the potential's cell as it was.", "The energies of the metals with a U, and of O₂, F₂ and Cl₂, each have a shift that is fitted to measured formation enthalpies.", "A label such as O1 counts that element's sites, in the structure's order.", "The formation energy is relative to uranium's fitted energy, W's fitted energy and O₂'s fitted energy.", "Our list of phases has no other structure of this formula, so none was compared.", "The moments on uranium are the spins alone, without the orbital moment, which opposes the spin and is usually as large or larger. The real moments on uranium, and their order, may be quite different, or they may vanish.", "Uranium has no stable isotope, so this crystal is radioactive.", "The formation energy isn't corrected for spin–orbit coupling.", "The gap in r²SCAN+U may be too narrow, but a U on Mo or W can also open a gap in a crystal that is really a metal.", "The magnetic orders were compared without spin–orbit coupling, which is strong on W, and can change which is lowest.", "r²SCAN+U can choose the wrong magnetic order, or give one to a crystal that really has none."], "caution": "Some of these results are doubtful; see the notes after them.", "values": {"formation_energy_eV_per_atom": -2.819, "energy_above_hull_meV_per_atom": 22, "band_gap_eV": 0.65, "gap_is_direct": false, "least_direct_gap_eV": 0.75, "density_g_per_cm3": 8.49, "volume_Å3_per_atom": 14.02, "magnetic_order": "ferrimagnetic", "kind_of_order_is_decided_in_this_method": false, "net_moment_μB_per_formula_unit": 0.5, "band_gap_with_spin_orbit_eV": 0.62, "dimensions_of_bonding": 3, "is_polar": false, "nearest_neighbours_Å": {"W–O": 1.73, "U–O": 2.05}, "neighbours": {"U": "7 O at 2.05 to 2.41 Å [UO₇ pentagonal bipyramid]", "W": "6 O (1 at 1.73, 4 at 1.97 to 1.99 and 1 at 2.38 Å) [WO₆ octahedron, uneven bonds, angles 78 to 102°]", "O1": "2 W at 1.73 and 2.38 Å (180° apart)", "O2": "2 W at 1.97 Å (148° apart) and 1 U at 2.41 Å", "O3": "2 U at 2.05 Å (178° apart)", "O4": "1 W at 1.99 Å and 2 U at 2.19 and 2.39 Å"}, "shortest_distances_of_other_pairs_Å": {"U–W": 3.51, "U–U": 3.75, "W–W": 3.79}, "lowest_mixture_of_other_formulas": [{"formula": "WO3", "space_group": "Pbcn", "share_of_atoms": 0.571, "formation_energy_eV_per_atom": -2.2, "structure_is_from": "the Materials Project"}, {"formula": "UO2", "space_group": "Cmce", "share_of_atoms": 0.429, "formation_energy_eV_per_atom": -3.696, "structure_is_from": "our own calculations"}], "energy_above_that_mixture_meV_per_atom": 22}, "structure": {"cell": {"a": 4.108, "b": 6.438, "c": 7.42}, "sites": [["U", "2c", 0, 0.4589, 0.25], ["W", "2a", 0.9036, 0, 0], ["O", "2a", 0.4819, 0, 0], ["O", "2c", 0, 0.0852, 0.25], ["O", "2d", 0.5, 0.4531, 0.25], ["O", "4e", 0.0078, 0.3, 0.541]], "relaxed_in": "r²SCAN+U (U = 1 eV on uranium and 3 eV on W)", "before_relaxation": {"source": "a calculated one, made by putting other elements into a structure from the Materials Project or the Crystallography Open Database and relaxing it with the learned potential PET-OMat", "space_group": "P222_1", "cell": {"a": 4.086, "b": 6.544, "c": 7.524}, "sites": [["U", "2c", 0, 0.4593, 0.25], ["W", "2a", 0.9248, 0, 0], ["O", "2a", 0.4795, 0, 0], ["O", "2c", 0, 0.0971, 0.25], ["O", "2d", 0.5, 0.4535, 0.25], ["O", "4e", 0.0075, 0.3037, 0.5446]]}}, "notes_on_the_results": {"notes": ["Through its 7 O, U shares edges with 2 U and 2 W, and corners with 2 U and 2 W. Through its 6 O, W shares edges with 2 U, and corners with 2 U and 4 W (W–O–W 148 to 180°).", "The magnetic order is undecided, since the runs disagree on how the lowest states rank.", "An order of the f orbitals shifts atoms by up to 0.03 Å, which is averaged out in the structure that is given. Before that averaging, half of U has 7 O at 2.07 to 2.40 Å and half has 7 O at 2.03 to 2.42 Å.", "Occupations of the f and d shells' natural orbitals, out of 1 for each spin, with U = 1 eV on uranium and 3 eV on W: U, majority 0.99, 0.28, 0.20, 0.17, 0.11, 0.09, 0.05 and minority 0.20, 0.13, 0.12, 0.10, 0.07, 0.05, 0.01; W, majority 0.92, 0.37, 0.34, 0.33, 0.32 and minority 0.35, 0.33, 0.30, 0.29, 0.18. These 5f orbitals are found without spin–orbit coupling, which would mix them, so the real states are combinations of them.", "The electrons with a U may settle in several states, and this is the lowest that a search found in this cell. The orbitals with a U have less symmetry than the starting structure, and the atoms were free to follow.", "Both edges of the gap belong to the majority spin. Its gap is called direct or indirect in the zone of the magnetic cell, which is twice as large as the crystal's primitive cell and folds its bands.", "Spin–orbit coupling changes the gap by at most a third, and on average narrows the direct gaps by under a third of the least one, so the bands are taken not to be inverted by it."]}, "run_times": {"relaxation_and_ground_state": ["r²SCAN+U single point, 19 runs: from 36 s (14 atoms, 60 k-points, light settings) to 3.0 min (28 atoms, 36 k-points, spin-polarised, light settings) on 4 vCPUs (Intel Xeon), summing to 30 min.", "r²SCAN+U single point, 9 runs (spin-polarised): from 36 s (28 atoms, 32 k-points, light settings) to 5.0 min (28 atoms, 120 k-points) on 16 vCPUs (Intel Xeon), summing to 13 min.", "r²SCAN+U search for the lowest filling of the orbitals, 2 runs (spin-polarised, light settings): 62 s (28 atoms, 9 k-points) and 80 s (14 atoms, 18 k-points) on 4 vCPUs (Intel Xeon).", "r²SCAN+U relaxation, 2 runs (spin-polarised): 2.2 min (14 atoms, 90 k-points, 9 steps) and 11 min (28 atoms, 48 k-points, 12 steps) on 16 vCPUs (Intel Xeon).", "r²SCAN+U single point with band energies, 4 runs (28 atoms, spin-polarised): from 2.3 min (30 k-points, bands at 15 k-points) to 13 min (120 k-points, bands at 109 k-points) on 16 vCPUs (Intel Xeon), summing to 25 min.", "r²SCAN+U+SOC single point with band energies (28 atoms, 30 k-points, bands at 15 k-points): 13 min on 16 vCPUs (Intel Xeon).", "r²SCAN+U+SOC single point with band energies (28 atoms, 30 k-points, with a search for the band edges over many further k-points): 31 min on 32 vCPUs (AMD EPYC).", "Together these used 36 vCPU-hours."]}}